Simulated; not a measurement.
{"formula": "NH4BPO4F", "space_group": "P2_13", "property": "surface energy and band edges", "of": {"face": "(1 0 0)", "termination": "O, with H (out of HF) at 0.28 Å, F (out of HF) at 0.45 Å and NB at 1.26 Å beneath it as cut"}, "method": {"name": "r²SCAN on a slab", "program": "dft"}, "notes": ["The cut isn't flat, but goes round some atoms.", "The slab is bare and stoichiometric. A learned potential (PET-OMat) chose its cut and starting positions, from which r²SCAN relaxed it.", "The remaining notes are on the crystal's structure and ground state.", "The gap in r²SCAN is typically 20 to 30% too narrow, by our tests."], "caution": "Some of these results are doubtful; see the notes after them.", "values": {"surface_energy_J_per_m2": null, "ionisation_energy_eV": null, "electron_affinity_eV": null}, "structure": {"cell": {"a": 7.619}, "sites": [["N", "4a", 0.1187, 0.1187, 0.1187], ["H", "4a", 0.1959, 0.1959, 0.1959], ["H", "12b", -0.0104, 0.151, 0.1424], ["B", "4a", 0.3828, 0.3828, 0.3828], ["P", "4a", 0.8524, 0.8524, 0.8524], ["O", "4a", 0.7391, 0.7391, 0.7391], ["O", "12b", 0.0475, 0.7949, 0.8643], ["F", "4a", 0.4888, 0.4888, 0.4888]], "relaxed_in": "r²SCAN", "starting_structure": "a measured one from the Crystallography Open Database", "slab": {"atoms": 96, "thickness_A": 15.2, "surface_cell": {"a": 7.62, "b": 7.62, "gamma": 90.0}}}, "ground_state": {"method": "r²SCAN", "program": "dft", "energy_above_hull_meV_per_atom": 0, "magnetic_order": "none"}, "notes_on_the_results": {"notes": ["More than 3.5 Å below the face, neighbouring atoms move 0.6 Å against each other as the slab relaxes, so it may no longer be a piece of this crystal. So its figures are unreliable, and none is given as a value.", "The cut breaks 3.4 B–O (1.46 Å) bonds per nm², besides 3.4 H···O (2.07 Å) hydrogen bonds, for the two new faces together."], "on_the_method": {"known_error": "None applies, since it gives no value."}}, "run_times": {"this_property": ["The learned potential PET-OMat, first guess at the structure, which DFT may not use (48 atoms): 14 s on 4 vCPUs (AMD EPYC).", "The learned potential PET-OMat, screening and relaxations of candidate slabs, 4 runs: from 6.9 min (at most 128 atoms, 1 face) to 18 min (at most 200 atoms, 4 faces) on 16 vCPUs, summing to 40 min.", "r²SCAN relaxation in a fixed cell, 7 runs (cell with vacuum): from 32 s (96 atoms, 6 k-points, 9 steps) to 1.8 min (144 atoms, 6 k-points, 20 steps) on 16 vCPUs (AMD EPYC), summing to 8.0 min.", "r²SCAN single point, 10 runs (cell with vacuum): from 14 s (96 atoms, 9 k-points) to 75 s (240 atoms, 6 k-points) on 16 vCPUs, summing to 5.5 min.", "r²SCAN single point, 3 runs (48 atoms): from 22 s (36 k-points) to 34 s (48 k-points) on 4 vCPUs (AMD EPYC), summing to 79 s.", "r²SCAN single point with band energies, 3 runs (6 k-points, bands at 14 k-points, cell with vacuum): from 74 s (144 atoms) to 3.8 min (240 atoms) on 16 vCPUs, summing to 7.2 min.", "r²SCAN single point with band energies (48 atoms, 3×3×3 k-mesh, bands at 1 k-point): 13 s on 4 vCPUs (AMD EPYC).", "HSE06 single point with band energies (48 atoms, 3×3×3 k-mesh, bands at 2 k-points): 24 s on 16 vCPUs (AMD EPYC).", "HSE06 single point, 3 runs (cell with vacuum): from 85 s (144 atoms, 2 k-points) to 93 s (96 atoms, 4 k-points) on 16 vCPUs (AMD EPYC), summing to 4.4 min.", "Together these used 18 vCPU-hours.", "These runs were for 4 cuts of its faces together."]}}